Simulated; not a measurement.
{"formula": "Ga3AlN4", "space_group": "Cm", "property": "pair of antisites", "of": {"defect": "Al and Ga on each other's sites", "charge": 0}, "method": {"name": "r²SCAN supercell, relaxed in a fixed cell", "program": "dft", "known_error": "It wasn't checked against measurement; in seven tests a larger cell changed it by up to 0.34 eV, and may change it by more where the two atoms aren't neighbours or leave their sites."}, "notes": ["Two nearby atoms of unlike elements, from among Al and Ga, were exchanged in a supercell of 96 atoms that repeats every 11.0 Å, and all atoms were relaxed in the fixed cell.", "Only the neutral defect was calculated, though in a crystal with a gap a charged one may cost less.", "An element's sites are numbered in the order in which the structure lists them.", "The remaining notes are on the crystal's structure and ground state.", "The gap in r²SCAN is typically 20 to 30% too narrow, by our tests."], "structure": {"cell": {"a": 11.647, "b": 3.164, "c": 5.477, "beta": 118.05}, "sites": [["Ga", "2a", 0, 0, 0], ["Ga", "2a", 0.2487, 0, 0.5817], ["Ga", "2a", 0.498, 0, 0.4964], ["Al", "2a", 0.7482, 0, 0.0808], ["N", "2a", 0.1908, 0, 0.1837], ["N", "2a", 0.4379, 0, 0.7712], ["N", "2a", 0.6879, 0, 0.6937], ["N", "2a", 0.9332, 0, 0.2651]], "relaxed_in": "r²SCAN", "starting_structure": "an ordered model of a disordered alloy, made by putting other elements into a structure from the Materials Project or the Crystallography Open Database and relaxing it with the learned potential PET-OMat"}, "values": {"energy_to_exchange_two_nearby_atoms_eV": -0.04}, "ground_state": {"method": "r²SCAN", "program": "dft", "energy_above_hull_meV_per_atom": 4, "magnetic_order": "none"}, "notes_on_the_results": {"notes": ["The cheapest pair is Al–Ga1 (3.14 Å), whose exchange takes −0.04 eV. Since that is below zero, the crystal is lower with some atoms exchanged than in this order.", "The mean distance to the atoms that were nearest to each site goes from 1.90 to 1.95 Å with Ga on Al's site (4 N) and from 1.94 to 1.89 Å with Al on Ga1's site (4 N).", "The crystal's gap in r²SCAN is 2.90 eV, and the swap leaves no level deep in it, and no free electrons or holes.", "A learned potential (PET-OMat) gave DFT its first guesses, and found no other low minimum by pushing the atoms around this pair, leaving aside any in which it goes back. Also relaxed: Al–Ga1 (3.17 Å), at the same energy; Al–Ga3 (3.15 Å), at the same energy; Al–Ga2 (3.16 Å), 0.02 eV higher."]}, "run_times": {"this_property": ["The learned potential PET-OMat, relaxations of a supercell with an antisite pair (96 atoms, 4 defect positions): 46 s on 16 vCPUs (AMD EPYC).", "r²SCAN relaxation in a fixed cell, 5 runs (96 atoms, 9 k-points, 4 steps): 28 to 58 s each on 16 vCPUs (AMD EPYC), summing to 3.5 min.", "r²SCAN single point, 12 runs (96 atoms): from 35 s (9 k-points, spin-polarised) to 67 s (20 k-points) on 16 vCPUs (AMD EPYC), summing to 11 min.", "r²SCAN single point, 2 runs (8 atoms): 10 s (108 k-points) and 16 s (240 k-points) on 4 vCPUs (AMD EPYC).", "Together these used 4.2 vCPU-hours.", "Its runs, timed or not, include those on the perfect crystal."]}}